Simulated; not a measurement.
{"material": "HfO2, as a (101) film at +2% biaxial strain", "series": ["HfO2, in a cell of 32 formula units, as a film at +2% strain: the film's plane changes", "Fluorite oxides, in a cell of 32 formula units, as a (101) film at +2% strain: the host changes", "HfO2, in a cell of 32 formula units, as a (101) film: the strain changes"], "method": "Plane-wave PAW DFT in our DFT code, with static nuclei, in a neutral periodic cell of 32 formula units, Hf32O64. Structures were searched with the learned potential PET-MAD, which also proposed the steps, and relaxed on r²SCAN+rVV10's forces at the k-point (¼, ¼, ¼). Values in r²SCAN, PBEsol and LDA are each relaxed again in that functional, on its own lattice, and HSE06's are single points on the r²SCAN+rVV10 structures. Energies, gaps and charges are taken on four k-points that include Γ, after a search for lower electronic states, which also tries spin in the main method, and in the others if the gap is narrow. A gap is between the last filled and the first empty level there, a defect's included. The smooth cutoff is centred at 570 eV, or 510 eV in HSE06. The film is a bulk cell with no surfaces, whose plane is held at this strain from the same composition's stress-free polar phase (positive is tensile). It can stretch and shear out of that plane. The polar phase's long axis is a, its polar and spacer layers alternate along b, and its polar axis is c. Space groups are those of the pure oxides. Each phase was tested for a plateau by relaxing its atoms further, towards 0.001 eV/Å, and then its cell if they moved, and any fall of over 0.5 meV per formula unit was kept. Coordinations are Hoppe's effective ones, with their weighted bond lengths. Each rival phase is clamped to the same plane, in the lowest of the orientations that fit it best. The polar phase has the film's named orientation, and is listed again in its own lowest one, which is the fair match for its rivals. Lattices are in the first one's axes. The other methods keep the main one's orientations, which needn't be their lowest, as the functionals differ in how far they favour a denser one. A phase that wasn't found may last in an orientation that fits less well. Two cells' levels are lined up by the mean electrostatic potential at their O atoms. There is no vibrational, surface or interface energy.", "known_errors": ["The checks against measurements give mean differences, for r²SCAN+rVV10 unless another method is named. Our marks were set beforehand. A value's is in brackets, and changes between compositions or stresses have to be within 50% of their size, with 80% going the right way.", "The polar phase's lattice constants, against measured ones of HfO2 with Ce, Y or Zr and of ZrO2: 0.6% off on 16 values (mark 1%). This met our marks.", "The HSE06 gap, against a film of Hf0.5Zr0.5O2: 6% too high on 1 value (mark 10%). This met our marks.", "The tetragonal phase's energy over the monoclinic's at 0 K, against the heats of that change in hot HfO2 and ZrO2: 28% too high on 2 values (mark 30%); the change is 98% off. This missed our marks.", "Whether the dopants with which one lab found a high remanent polarisation (Y, La, Sr, Ba, Nd, Sm and Er) favour polar over monoclinic HfO2, at 6.25%, more than those with a low one (Al, Ga, In, Mg, Co and Ni): 42 of 42 pairs go the right way. This met our marks. The order within either group wasn't tested.", "Which way HfO2's phases move with more Y, Sr, Ba, Mg or Ce, against experiment: 5 of 6 go the right way. This met our marks. The wrong one is Mg's.", "Other dopants weren't checked, nor the effects of vacancies or strain.", "VASP's r²SCAN+rVV10 differs by 6% on 23 energies (of 36 meV per formula unit on average).", "In undoped crystals, on 33 energies (of 47 meV per formula unit on average), the differences from the RPA are 6% for r²SCAN+rVV10, 33% for r²SCAN, 13% for PBEsol, 35% for LDA and 50% for HSE06.", "A doped cell's stress-free phases are searched twice, the second time harder. So a lower form may remain.", "Another quasi-random arrangement of the dopants changed 84 energies between phases by 24% on average, and 28 meV per formula unit at most."], "doubts": ["Some of these results are doubtful; see the notes after them."], "energy_over_the_polar_phase_meV_per_formula_unit": {"monoclinic (P2₁/c)": {"r²SCAN+rVV10": 19.0, "r²SCAN": 14.8, "PBEsol": 12.8, "LDA": 18.9, "HSE06": 39.4, "methods_agree_on_the_sign": "yes"}, "antipolar orthorhombic (Pbca)": {"r²SCAN+rVV10": -11.9, "r²SCAN": -7.1, "PBEsol": -9.1, "LDA": -11.5, "HSE06": -6.0, "methods_agree_on_the_sign": "yes"}, "tetragonal (P4₂/nmc)": {"r²SCAN+rVV10": 57.4, "r²SCAN": 55.3, "PBEsol": 50.9, "LDA": 49.9, "HSE06": 58.4, "methods_agree_on_the_sign": "yes"}, "non-polar orthorhombic (Pbcn)": {"r²SCAN+rVV10": 50.6, "r²SCAN": 9.0, "PBEsol": 49.4, "LDA": 104.2, "HSE06": 3.0, "methods_agree_on_the_sign": "yes"}, "best-oriented polar": {"r²SCAN+rVV10": 0.0, "r²SCAN": 0.0, "PBEsol": 0.0, "LDA": 0.0, "HSE06": 0.0, "methods_agree_on_the_sign": "too close to tell"}}, "lowest_of_these": {"r²SCAN+rVV10": "antipolar", "r²SCAN": "antipolar", "PBEsol": "antipolar", "LDA": "antipolar", "HSE06": "antipolar"}, "changes": {"from": "HfO2, as a (101) film at 0% biaxial strain", "the monoclinic (P2₁/c) phase's energy over that of the polar phase in the film's named orientation, in meV per formula unit": {"methods_agree_on_the_sign": "no", "note": "In the other case a cell that this rests on has partly collapsed towards another phase or variant."}, "the antipolar orthorhombic (Pbca) phase's energy over that of the polar phase in the film's named orientation, in meV per formula unit": {"r²SCAN+rVV10": 6.7, "r²SCAN": 7.9, "PBEsol": 6.6, "LDA": 6.0, "HSE06": 8.2, "methods_agree_on_the_sign": "yes"}, "the tetragonal (P4₂/nmc) phase's energy over that of the polar phase in the film's named orientation, in meV per formula unit": {"r²SCAN+rVV10": -25.5, "r²SCAN": -28.9, "PBEsol": -25.9, "LDA": -20.2, "HSE06": -21.3, "methods_agree_on_the_sign": "yes"}, "the best-oriented polar phase's energy over that of the polar phase in the film's named orientation, in meV per formula unit": {"r²SCAN+rVV10": 0.0, "r²SCAN": 0.0, "PBEsol": 0.0, "LDA": 0.0, "HSE06": 0.0, "methods_agree_on_the_sign": "too close to tell"}, "the polar phase's gap, in eV": {"r²SCAN+rVV10": -0.07, "r²SCAN": -0.05, "PBEsol": -0.06, "LDA": -0.08, "HSE06": -0.07, "methods_agree_on_the_sign": "yes"}, "the polar phase's last filled and first empty levels, in eV": {"HSE06": [0.04, -0.04]}}, "phases": {"polar orthorhombic (Pca2₁)": {"search": "PET-MAD relaxed 1 start, of which 1 kept this phase, and r²SCAN+rVV10 refined 1.", "r²SCAN+rVV10": {"a_b_c_A": [5.242, 5.119, 5.053], "angles_deg": [90.0, 92.1, 90.0], "volume_per_cation_site_A3": 33.87, "by_element": {"Hf": {"coordination": 6.7, "bond_A": 2.143, "bader_charge_e": 2.74}, "O": {"coordination": 3.4, "bond_A": 2.143, "bader_charge_e": -1.37}}, "mean_anion_shifts_from_fluorite_A": {"tetragonal_along_a": 0.356, "polar_along_c": 0.267, "antipolar_along_c": 0.266}, "mean_stress_in_the_plane_GPa": 7.4}, "r²SCAN": {"a_b_c_A": [5.26, 5.13, 5.066], "angles_deg": [90.0, 92.1, 90.0]}, "PBEsol": {"a_b_c_A": [5.238, 5.118, 5.05], "angles_deg": [90.0, 92.1, 90.0]}, "LDA": {"a_b_c_A": [5.189, 5.077, 5.008], "angles_deg": [90.0, 92.1, 90.0]}, "gap_eV": {"r²SCAN+rVV10": 4.9, "r²SCAN": 4.93, "PBEsol": 4.32, "LDA": 4.29, "HSE06": 6.07}}, "monoclinic (P2₁/c)": {"search": "PET-MAD relaxed 4 starts, of which 2 kept this phase, and r²SCAN+rVV10 refined 2.", "r²SCAN+rVV10": {"a_b_c_A": [5.089, 5.119, 4.99], "angles_deg": [90.0, 94.7, 90.0], "volume_per_cation_site_A3": 32.39, "by_element": {"Hf": {"coordination": 6.7, "bond_A": 2.108, "bader_charge_e": 2.72}, "O": {"coordination": 3.4, "bond_A": 2.105, "bader_charge_e": -1.36}}, "mean_stress_in_the_plane_GPa": -12.0}, "r²SCAN": {"a_b_c_A": [5.119, 5.13, 4.996], "angles_deg": [90.0, 94.6, 90.0]}, "PBEsol": {"a_b_c_A": [5.093, 5.118, 4.984], "angles_deg": [90.0, 94.6, 90.0]}, "LDA": {"a_b_c_A": [5.036, 5.077, 4.949], "angles_deg": [90.0, 94.7, 90.0]}, "gap_eV": {"r²SCAN+rVV10": 4.91, "r²SCAN": 4.91, "PBEsol": 4.29, "LDA": 4.27, "HSE06": 6.04}, "last_filled_and_first_empty_levels'_shifts_from_the_polar_phase_eV": {"HSE06": [-0.16, -0.19]}}, "antipolar orthorhombic (Pbca)": {"search": "PET-MAD relaxed 6 starts, of which 6 kept this phase, and r²SCAN+rVV10 refined 4.", "r²SCAN+rVV10": {"a_b_c_A": [5.025, 5.119, 5.252], "angles_deg": [90.0, 92.3, 90.0], "volume_per_cation_site_A3": 33.75, "by_element": {"Hf": {"coordination": 6.8, "bond_A": 2.149, "bader_charge_e": 2.74}, "O": {"coordination": 3.5, "bond_A": 2.148, "bader_charge_e": -1.37}}, "mean_stress_in_the_plane_GPa": 8.8}, "r²SCAN": {"a_b_c_A": [5.041, 5.13, 5.264], "angles_deg": [90.0, 92.3, 90.0]}, "PBEsol": {"a_b_c_A": [5.024, 5.118, 5.25], "angles_deg": [90.0, 92.3, 90.0]}, "LDA": {"a_b_c_A": [4.98, 5.077, 5.206], "angles_deg": [90.0, 92.2, 90.0]}, "gap_eV": {"r²SCAN+rVV10": 4.75, "r²SCAN": 4.75, "PBEsol": 4.16, "LDA": 4.15, "HSE06": 5.92}, "last_filled_and_first_empty_levels'_shifts_from_the_polar_phase_eV": {"HSE06": [-0.12, -0.26]}}, "tetragonal (P4₂/nmc)": {"search": "PET-MAD relaxed 2 starts, of which 2 kept this phase, and r²SCAN+rVV10 refined 2.", "r²SCAN+rVV10": {"a_b_c_A": [5.18, 5.119, 5.041], "angles_deg": [90.0, 92.9, 90.0], "volume_per_cation_site_A3": 33.37, "by_element": {"Hf": {"coordination": 6.4, "bond_A": 2.127, "bader_charge_e": 2.74}, "O": {"coordination": 3.3, "bond_A": 2.132, "bader_charge_e": -1.37}}, "mean_stress_in_the_plane_GPa": 1.0}, "r²SCAN": {"a_b_c_A": [5.199, 5.13, 5.051], "angles_deg": [90.0, 93.0, 90.0]}, "PBEsol": {"a_b_c_A": [5.171, 5.118, 5.039], "angles_deg": [90.0, 93.0, 90.0]}, "LDA": {"a_b_c_A": [5.114, 5.077, 5.002], "angles_deg": [90.0, 93.1, 90.0]}, "gap_eV": {"r²SCAN+rVV10": 5.19, "r²SCAN": 5.24, "PBEsol": 4.6, "LDA": 4.52, "HSE06": 6.36}, "last_filled_and_first_empty_levels'_shifts_from_the_polar_phase_eV": {"HSE06": [-0.22, 0.07]}}, "non-polar orthorhombic (Pbcn)": {"search": "PET-MAD relaxed 4 starts, of which 4 kept this phase, and r²SCAN+rVV10 refined 4.", "r²SCAN+rVV10": {"a_b_c_A": [4.95, 5.119, 5.632], "angles_deg": [90.0, 88.7, 90.0], "volume_per_cation_site_A3": 35.67, "by_element": {"Hf": {"coordination": 5.8, "bond_A": 2.072, "bader_charge_e": 2.74}, "O": {"coordination": 2.9, "bond_A": 2.072, "bader_charge_e": -1.37}}, "mean_stress_in_the_plane_GPa": -4.6}, "r²SCAN": {"a_b_c_A": [4.952, 5.13, 5.669], "angles_deg": [90.0, 88.6, 90.0]}, "PBEsol": {"a_b_c_A": [4.952, 5.118, 5.633], "angles_deg": [90.0, 88.6, 90.0]}, "LDA": {"a_b_c_A": [4.931, 5.077, 5.542], "angles_deg": [90.0, 88.8, 90.0]}, "gap_eV": {"r²SCAN+rVV10": 5.6, "r²SCAN": 5.55, "PBEsol": 4.96, "LDA": 5.04, "HSE06": 6.77}, "last_filled_and_first_empty_levels'_shifts_from_the_polar_phase_eV": {"HSE06": [-0.45, 0.25]}}, "best-oriented polar": {"search": "PET-MAD relaxed 4 starts, of which 4 kept this phase, and r²SCAN+rVV10 refined 4.", "r²SCAN+rVV10": {"a_b_c_A": [5.242, 5.119, 5.053], "angles_deg": [90.0, 92.1, 90.0], "volume_per_cation_site_A3": 33.87, "by_element": {"Hf": {"coordination": 6.7, "bond_A": 2.143, "bader_charge_e": 2.74}, "O": {"coordination": 3.4, "bond_A": 2.143, "bader_charge_e": -1.37}}, "mean_stress_in_the_plane_GPa": 7.4}, "r²SCAN": {"a_b_c_A": [5.26, 5.13, 5.066], "angles_deg": [90.0, 92.1, 90.0]}, "PBEsol": {"a_b_c_A": [5.238, 5.118, 5.051], "angles_deg": [90.0, 92.1, 90.0]}, "LDA": {"a_b_c_A": [5.189, 5.077, 5.008], "angles_deg": [90.0, 92.1, 90.0]}, "gap_eV": {"r²SCAN+rVV10": 4.9, "r²SCAN": 4.93, "PBEsol": 4.32, "LDA": 4.29, "HSE06": 6.07}, "last_filled_and_first_empty_levels'_shifts_from_the_polar_phase_eV": {"HSE06": [0.0, 0.0]}}}, "r²SCAN+rVV10_structure_of_the_polar_phase": {"cell_A": [[10.482, -0.001, -0.184], [0.0, 10.238, 0.0], [-0.189, -0.001, 10.105]], "fractional_positions": {"Hf": "0.0157 0.0091 0.9993; 0.0157 0.0091 0.4993; 0.9843 0.2436 0.2507; 0.9843 0.2436 0.7507; 0.0157 0.5091 0.9993; 0.0157 0.5091 0.4993; 0.9843 0.7436 0.2507; 0.9843 0.7436 0.7507; 0.2342 0.0063 0.2507; 0.2342 0.0063 0.7507; 0.2658 0.2409 0.9993; 0.2658 0.2409 0.4993; 0.2342 0.5063 0.2507; 0.2342 0.5063 0.7507; 0.2658 0.7409 0.9993; 0.2658 0.7409 0.4993; 0.5157 0.0091 0.9993; 0.5157 0.0091 0.4993; 0.4843 0.2436 0.2507; 0.4843 0.2436 0.7507; 0.5157 0.5091 0.9993; 0.5157 0.5091 0.4993; 0.4843 0.7436 0.2507; 0.4843 0.7436 0.7507; 0.7342 0.0063 0.2507; 0.7342 0.0063 0.7507; 0.7658 0.2409 0.9993; 0.7658 0.2409 0.4993; 0.7342 0.5063 0.2507; 0.7342 0.5063 0.7507; 0.7658 0.7409 0.9993; 0.7658 0.7409 0.4993", "O": "0.1367 0.1424 0.1252; 0.1158 0.1426 0.3752; 0.1367 0.1424 0.6252; 0.1158 0.1426 0.8752; 0.0663 0.4083 0.1775; 0.1813 0.4088 0.4280; 0.0663 0.4083 0.6775; 0.1813 0.4088 0.9280; 0.1367 0.6424 0.1252; 0.1158 0.6426 0.3752; 0.1367 0.6424 0.6252; 0.1158 0.6426 0.8752; 0.0663 0.9083 0.1775; 0.1813 0.9088 0.4280; 0.0663 0.9083 0.6775; 0.1813 0.9088 0.9280; 0.3867 0.1077 0.1251; 0.3658 0.1074 0.3752; 0.3867 0.1077 0.6251; 0.3658 0.1074 0.8752; 0.3163 0.3417 0.1776; 0.4314 0.3412 0.4279; 0.3163 0.3417 0.6776; 0.4314 0.3412 0.9279; 0.3867 0.6077 0.1251; 0.3658 0.6074 0.3752; 0.3867 0.6077 0.6251; 0.3658 0.6074 0.8752; 0.3163 0.8417 0.1776; 0.4314 0.8412 0.4279; 0.3163 0.8417 0.6776; 0.4314 0.8412 0.9279; 0.6367 0.1424 0.1252; 0.6158 0.1426 0.3752; 0.6367 0.1424 0.6252; 0.6158 0.1426 0.8752; 0.5663 0.4083 0.1775; 0.6813 0.4088 0.4280; 0.5663 0.4083 0.6775; 0.6813 0.4088 0.9280; 0.6367 0.6424 0.1252; 0.6158 0.6426 0.3752; 0.6367 0.6424 0.6252; 0.6158 0.6426 0.8752; 0.5663 0.9083 0.1775; 0.6813 0.9088 0.4280; 0.5663 0.9083 0.6775; 0.6813 0.9088 0.9280; 0.8867 0.1077 0.1251; 0.8658 0.1074 0.3752; 0.8867 0.1077 0.6251; 0.8658 0.1074 0.8752; 0.8163 0.3417 0.1776; 0.9314 0.3412 0.4279; 0.8163 0.3417 0.6776; 0.9314 0.3412 0.9279; 0.8867 0.6077 0.1251; 0.8658 0.6074 0.3752; 0.8867 0.6077 0.6251; 0.8658 0.6074 0.8752; 0.8163 0.8417 0.1776; 0.9314 0.8412 0.4279; 0.8163 0.8417 0.6776; 0.9314 0.8412 0.9279"}}, "notes_on_the_results": {"doubts": ["The cell that is listed as tetragonal is so only on average. It has distorted with the cell's own period, and only 50% of the Hf and Zr that could have eight bonds keep them. An undistorted tetragonal phase would lie higher."]}, "run_times": ["one phase's search with PET-MAD, and its r²SCAN+rVV10 relaxations in our DFT code, 5 runs (96 atoms): 79 to 106 s each on 4 vCPUs (AMD EPYC).", "tighter r²SCAN+rVV10 relaxations of the phases in our DFT code, 7 runs (96 atoms): 50 to 179 s each on 8 vCPUs (AMD EPYC, Intel Xeon).", "one phase's r²SCAN+rVV10 relaxations in our DFT code as a clamped film, with starts and steps from PET-MAD, 6 runs (96 atoms): 75 to 476 s each on 8 vCPUs (AMD EPYC, Intel Xeon).", "r²SCAN+rVV10 single points in our DFT code, with a search for lower electronic states and Bader charges (96 atoms): 2,187 s on 8 vCPUs (Intel Xeon).", "the phases, bands and saddle relaxed again in r²SCAN, in our DFT code, with steps from PET-MAD (96 atoms): 2,934 s on 8 vCPUs (AMD EPYC).", "tighter r²SCAN relaxations of the phases in our DFT code (96 atoms): 1,856 s on 8 vCPUs (Intel Xeon).", "r²SCAN single points in our DFT code, with a search for lower electronic states (96 atoms): 3,424 s on 8 vCPUs (Intel Xeon).", "the phases, bands and saddle relaxed again in PBEsol, in our DFT code, with steps from PET-MAD (96 atoms): 2,615 s on 8 vCPUs (AMD EPYC).", "tighter PBEsol relaxations of the phases in our DFT code (96 atoms): 369 s on 8 vCPUs (AMD EPYC).", "PBEsol single points in our DFT code, with a search for lower electronic states (96 atoms): 170 s on 8 vCPUs (AMD EPYC).", "the phases, bands and saddle relaxed again in LDA, in our DFT code, with steps from PET-MAD (96 atoms): 2,368 s on 8 vCPUs (AMD EPYC).", "tighter LDA relaxations of the phases in our DFT code (96 atoms): 231 s on 8 vCPUs (AMD EPYC).", "LDA single points in our DFT code, with a search for lower electronic states (96 atoms): 662 s on 8 vCPUs (Intel Xeon).", "HSE06 single points in our DFT code, with a search for lower electronic states, 2 runs (96 atoms): 84 to 98 s each on one H100.", "r²SCAN+rVV10 single points in our DFT code, with a search for lower electronic states (96 atoms): 344 s on 8 vCPUs (Intel Xeon)."]}